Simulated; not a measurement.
{"formula": "CaPdAg", "space_group": "Imma", "property": "optical response and colour of a metal", "method": {"name": "r²SCAN", "program": "dft", "known_error": "In our tests on 21 metals, its reflectance near 633 nm missed the measured one by 4 percentage points in the median, but by 19 to 28 in copper, TiN and AuAl₂, and in an earlier test by 38 in VN."}, "notes": ["The spectrum is that of independent particles, without local fields or spin–orbit coupling. The free electrons' damping isn't calculated, but taken as 0.1 eV. The transitions between bands are smeared by 0.1 eV, and their lifetimes, which would smooth peaks and dips, are left out.", "A reflectance is a flat surface's at normal incidence, and the colour is that of its mirror reflection in daylight. They and ε are means over polarisations. The film is free-standing and has that mean ε, and the sunlight is AM1.5G. The sphere is far smaller than the wavelength, and a value for a range is a mean over photon energy.", "r²SCAN puts the filled d bands of Ag too high, so any transitions from them begin too low, in a true metal by some tenths of an eV.", "The lowest plasmon is taken as the first energy at which ε₁ rises through zero with an ε₂ under 2, or under 5 if that zero is sharp. The strongest peak of energy loss can lie far higher. Over 8 eV ε₁ often grazes zero, so the plasmon can be many eV wide, and another zero could have counted. Its energy hasn't been tested against measurement."], "values": {"unscreened_plasma_energy_of_free_electrons_eV": 4.76, "least_unscreened_plasma_energy_over_polarisations_eV": 4.49, "polarisation_of_plasmon_and_onset": "along a", "lowest_plasmon_eV": 8.8, "interband_onset_eV": null, "reflectance_percent": {"450 nm": 55, "550 nm": 55, "633 nm": 62, "650 nm": 62}, "permittivity_at_633_nm": {"ε1": -8.2, "ε2": 13}, "interband_ε2": {"0.5 eV": 24, "0.75 eV": 50, "1 eV": 51, "1.25 eV": 24, "1.5 eV": 17, "2 eV": 12, "3 eV": 8.0, "5 eV": 4.0}, "plasmonic_quality_−ε1/ε2_at_633_nm": 0.64, "colour_CIELAB": {"L*": 80, "a*": 5, "b*": 2, "C*": 5}, "sunlight_absorbed_by_an_opaque_piece_percent": 35, "daylight_through_a_10_nm_film_percent": 37, "width_of_hyperbolic_range_eV": 0.0, "absorption_of_a_small_sphere_in_water_um2_per_um3": {"400 to 700 nm": 25, "700 to 1350 nm": 5.4}, "mean_interband_ε2_from_800_to_2500_nm": 35}, "structure": {"cell": {"a": 5.476, "b": 5.651, "c": 7.809}, "sites": [["Ca", "4e", 0, 0.25, 0.6278], ["Pd", "4a", 0, 0, 0], ["Ag", "4c", 0.25, 0.25, 0.25]], "relaxed_in": "r²SCAN", "starting_structure": "a calculated one from the Alexandria database"}, "ground_state": {"method": "r²SCAN", "program": "dft", "energy_above_hull_meV_per_atom": 8, "magnetic_order": "none"}, "notes_on_the_results": {"notes": ["The free electrons' plasma energy is 4.76 eV (5.0 along a, 4.5 along b and 4.8 along c). The plasmon is given for light polarised along a, where the crystal conducts best. That polarisation's ε₁ first rises through zero at 2.31 eV, but with an ε₂ of 11 that is too damped to count as a plasmon. The lowest zero that is sharp, or has little loss, is the plasmon at 8.80 eV.", "Up to 8 eV, the mean ε₂ of the transitions between bands has a local peak of 53 at 0.9 eV. For light polarised along a, the ε₂ of the transitions between bands is already over 1 at 0.3 eV, the lowest energy that is looked at, so no onset is given. A clear window, in which it stays under 1 just above the plasmon, is looked for only where the plasmon lies under 5 eV.", "At 633 nm, by axis, ε is −4.6 + 9.8i along a, −10 + 16i along b and −9.5 + 13i along c. Depending on the polarisation, it reflects 54% along a, 66% along b and 65% along c, a contrast of 12 points.", "The absorption of a small sphere of it in water has no strong, clear peak between 0.5 and 5 eV, but rises to 101 μm² per μm³ by 5 eV. The sphere's plasmon needs ε₁ near −3.5 and a small ε₂.", "From 5.61 eV to 7.25 eV, ε₁ is negative for one polarisation and positive for another, and that is the widest of several such stretches. But to count as hyperbolic it has to be larger in size than ε₂ in both, and no such range is 0.05 eV wide. Within that stretch it comes nearest at 6.62 eV, where ε is −0.47 + 2.4i along a, 0.56 + 2.9i along b and −0.09 + 2.5i along c."]}, "run_times": {"this_property": ["r²SCAN single point with independent-particle optics (6 atoms, 8×8×8 k-mesh, 56 empty bands, k·p interpolation between the k-points): 15 min on 4 vCPUs (AMD EPYC)."]}}